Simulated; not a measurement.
{"material": "amorphous Ta₇₃Hf₂₁Lu₆ oxide", "family": "amorphous high-κ oxides", "design": {"base": "Ta", "second": "Hf", "second_percent": 21, "third": "Lu", "third_percent": 6, "fourth": null, "fourth_percent": 0, "nitrogen": 0}, "nominal_atomic_percent": {"Hf": 6.3, "Lu": 1.8, "O": 70.01, "Ta": 21.89}, "method": "One cell of this glass, which learned potentials quenched from the melt and DFT then relaxed. One cell's values scatter about the glass's. Springs kept the hot anions from pairing. So fast a quench leaves more disorder than a real glass has, and the composition may really crystallise or unmix. VASP then calculated the cells in r²SCAN+rVV10 at one k-point, without spin. A cell counts as relaxed if no force is over 0.15 eV/Å. A learned potential proposes how the ions follow a strain or a field, and directions in which it slides are pinned. That can leave one cell's modulus a fifth too high. The moduli are Voigt's averages, an upper bound. Neighbours are counted within 1.32 times the cation's usual distance to its three nearest anions, and their means are over the cations. The mean bond length averages each kind of bond's median. The formation energy is from the elements' crystals and molecules, whose runs had their own cutoff and k-meshes, with no correction. The electrons' responses are plain r²SCAN's. The spectrum is of independent electrons on a finer mesh, with the empty bands raised by HSE06's shift. Tauc's line is fitted where α is 30,000 to 200,000 per cm, and no gap is given where it ends well below the cells' lowest transitions. The index is at 633 nm, from ε∞ in a finite field, with that spectrum's dispersion.", "check_against_measurements": {"summary": "Against measurements on dense films and bulk glasses of oxides and oxynitrides, this method's mean error, and its root-mean-square error in a change, were: density 1% low and 5% (45 cases); Young's modulus 18% low and 21% (29 cases); index 1% high and 3% (34 cases); dielectric constant κ 3% low and 37% (76 cases); Tauc gap 13% low and 23% (31 cases, and 1 with no value). Over amorphous materials of all sorts, they were 1% high and 2% for 50 bond lengths, and 1% high and 13% for 53 coordination numbers. No formation energy or thermal conductivity was compared.", "properties": {"density": {"bar": "met", "least_change_taken_as_resolved": "12%"}, "Young's modulus": {"bar": "missed, with an error in a change of 21% (23% among films), against a bar of 11% and 64% for predicting no change", "least_change_taken_as_resolved": "26%"}, "refractive index": {"bar": "missed, with an error in a change of 4.1% among films, against a bar of 3.5% and 19% for predicting no change", "least_change_taken_as_resolved": "7%"}, "dielectric constant κ": {"bar": "missed, with an error in a change of 37% (45% among films), against a bar of 15% and 90% for predicting no change", "least_change_taken_as_resolved": "57%"}, "Tauc gap": {"bar": "missed, with an error in a change of 23%, against a bar of 9% and 39% for predicting no change", "least_change_taken_as_resolved": "26%"}, "mean bond length": {"bar": "missed, with an error in a change of 2.7% among films, against a bar of 2% and 22% for predicting no change", "least_change_taken_as_resolved": "4%"}, "mean coordination number": {"bar": "missed, with an error in a change of 13% (15% among films), against a bar of 10% and 69% for predicting no change", "least_change_taken_as_resolved": "17%"}}}, "atoms_in_the_cell": {"Hf": 6, "Lu": 2, "O": 70, "Ta": 22}, "density_g_per_cm3": 7.679, "youngs_modulus_gpa": 97.151, "mean_coordination": 5.7, "mean_bond_length_angstrom": 2.001, "formation_energy_ev_per_atom": -3.196, "bulk_modulus_gpa": 84.5, "shear_modulus_gpa": 37.126, "failures": [], "structure_from_the_learned_potential": {"cubic_cell_side_angstrom": 11.352, "positions_angstrom": {"Hf": [[7.983, 6.887, 5.784], [10.326, 4.281, 4.718], [2.94, 6.12, 0.71], [1.815, 3.43, 10.275], [3.549, 8.571, 3.628], [8.569, 1.172, 3.433]], "Lu": [[5.878, 6.274, 8.583], [3.118, 0.341, 8.314]], "O": [[3.561, 4.481, 10.888], [1.144, 4.743, 0.308], [3.783, 6.352, 7.705], [7.141, 3.094, 7.031], [1.452, 7.143, 7.625], [4.933, 10.566, 8.371], [2.296, 9.572, 8.181], [1.077, 1.139, 3.94], [8.221, 10.199, 8.734], [10.607, 5.95, 3.301], [7.412, 5.689, 1.805], [1.584, 1.96, 0.809], [4.449, 10.833, 1.45], [1.84, 0.107, 6.353], [4.791, 6.595, 1.21], [4.194, 1.218, 6.18], [0.615, 9.008, 5.701], [8.615, 4.872, 5.486], [2.728, 4.996, 2.444], [10.576, 3.988, 6.821], [10.505, 6.066, 8.724], [11.277, 2.68, 10.11], [0.779, 0.464, 8.519], [1.437, 10.921, 1.654], [11.177, 8.775, 3.055], [9.868, 7.49, 5.549], [3.207, 2.309, 9.277], [5.401, 8.959, 2.859], [10.172, 0.873, 2.079], [8.839, 4.034, 9.39], [6.786, 1.608, 4.424], [5.308, 4.261, 8.763], [11.02, 9.101, 8.628], [8.133, 2.836, 2.256], [3.235, 2.408, 3.856], [9.813, 2.404, 4.453], [2.883, 11.095, 10.39], [5.928, 1.588, 9.325], [0.411, 5.669, 5.535], [8.955, 7.883, 10.158], [3.286, 10.601, 4.002], [10.997, 9.288, 0.073], [5.201, 3.691, 5.229], [7.698, 8.808, 6.461], [11.286, 3.598, 2.528], [3.067, 5.089, 5.294], [8.068, 5.86, 7.853], [6.473, 10.575, 10.86], [9.819, 0.105, 10.297], [2.649, 8.478, 1.742], [9.719, 5.476, 0.301], [6.422, 3.464, 11.241], [7.114, 8.417, 1.227], [0.736, 6.979, 1.268], [9.348, 1.992, 7.907], [2.407, 7.22, 10.397], [6.968, 0.374, 7.029], [1.523, 4.422, 8.575], [8.616, 10.978, 4.761], [3.837, 8.358, 5.674], [10.227, 10.839, 6.956], [6.001, 6.425, 6.357], [4.786, 8.026, 9.238], [4.191, 1.928, 0.338], [7.316, 7.154, 3.964], [5.328, 3.946, 2.64], [7.365, 11.274, 2.184], [7.078, 6.034, 10.321], [4.673, 6.628, 3.833], [1.948, 7.392, 4.082]], "Ta": [[4.212, 6.558, 5.828], [5.933, 2.166, 5.91], [6.241, 10.133, 1.365], [3.777, 4.209, 3.771], [0.833, 9.083, 1.537], [0.393, 1.733, 2.305], [0.625, 10.069, 7.174], [6.849, 3.949, 1.614], [0.12, 7.441, 4.526], [8.748, 3.911, 7.519], [3.021, 7.844, 8.775], [8.372, 10.515, 6.522], [3.075, 0.487, 0.645], [4.909, 3.096, 10.09], [2.773, 0.762, 4.842], [6.244, 7.164, 2.397], [6.473, 11.179, 9.031], [9.797, 9.499, 9.905], [10.585, 1.322, 9.114], [0.486, 5.579, 7.565], [8.831, 5.925, 9.925], [11.144, 5.381, 1.471]]}}, "structure_relaxed_by_dft": {"cubic_cell_side_angstrom": 11.214, "positions_angstrom": {"Hf": [[7.997, 6.831, 5.893], [10.128, 4.472, 4.52], [3.363, 6.173, 0.614], [1.707, 4.059, 9.609], [3.384, 9.153, 3.004], [8.251, 1.172, 3.359]], "Lu": [[5.726, 6.148, 8.552], [3.19, 0.262, 8.48]], "O": [[3.462, 4.405, 10.75], [0.79, 4.196, 0.196], [3.818, 6.827, 7.457], [6.961, 3.092, 7.189], [1.298, 7.585, 7.207], [4.937, 9.894, 8.404], [2.295, 9.363, 8.594], [0.846, 0.908, 4.521], [8.166, 10.149, 8.737], [10.217, 6.019, 3.157], [7.549, 5.308, 2.22], [1.513, 1.605, 1.743], [4.341, 10.437, 1.419], [2.314, 10.592, 6.225], [5.247, 5.93, 1.238], [4.044, 1.337, 6.43], [0.169, 9.072, 5.429], [8.332, 4.768, 5.426], [2.831, 5.152, 2.335], [10.5, 4.165, 6.55], [10.495, 6.007, 8.588], [0.193, 2.79, 9.148], [1.08, 0.387, 8.05], [1.779, 10.218, 2.058], [10.558, 8.551, 2.798], [10.028, 6.936, 5.872], [2.894, 2.445, 9.168], [5.264, 8.518, 2.611], [10.006, 0.724, 2.289], [8.86, 3.942, 9.197], [6.64, 1.652, 4.555], [5.04, 4.186, 8.575], [10.891, 8.984, 8.61], [7.672, 2.581, 2.021], [2.755, 2.714, 4.269], [9.708, 2.47, 4.205], [2.469, 11.209, 10.529], [5.285, 1.278, 9.146], [0.635, 5.69, 5.005], [8.967, 7.793, 10.085], [3.577, 11.131, 3.764], [10.965, 9.337, 0.149], [5.017, 3.736, 5.318], [8.07, 8.801, 6.43], [11.2, 3.728, 2.742], [3.085, 5.506, 5.212], [7.981, 5.812, 7.8], [6.494, 10.428, 10.783], [10.017, 0.275, 9.953], [2.804, 8.046, 1.263], [9.47, 5.292, 0.292], [6.216, 3.436, 10.977], [7.27, 8.201, 1.26], [0.67, 6.752, 1.107], [9.275, 1.926, 7.382], [1.891, 6.345, 9.976], [6.826, 0.343, 7.047], [1.727, 4.84, 7.75], [8.631, 11.007, 4.799], [3.886, 8.519, 4.907], [10.313, 10.813, 7.048], [6.035, 6.785, 6.425], [4.292, 7.263, 10.003], [4.099, 1.882, 0.442], [7.54, 7.322, 4.023], [5.052, 3.51, 2.673], [7.172, 10.953, 2.349], [7.016, 5.97, 10.225], [5.123, 6.106, 3.866], [1.692, 7.922, 3.515]], "Ta": [[4.363, 6.855, 5.496], [5.758, 2.242, 6.032], [6.219, 9.811, 1.336], [3.687, 4.325, 3.808], [0.774, 8.655, 1.561], [0.105, 1.762, 2.996], [0.811, 9.662, 7.098], [6.478, 3.893, 1.556], [0.002, 7.496, 4.291], [8.682, 3.83, 7.35], [2.801, 7.55, 8.853], [8.46, 10.576, 6.554], [2.945, 0.544, 0.945], [4.626, 3.017, 9.958], [2.709, 0.863, 5.033], [6.521, 6.912, 2.503], [6.323, 10.906, 8.909], [9.731, 9.483, 9.88], [10.671, 1.244, 8.516], [0.346, 5.866, 7.066], [8.777, 5.863, 9.782], [10.969, 5.159, 1.377]]}}, "run_times": ["melt and quench on the learned potential PET-MAD-S 1.6 (with VASP's single points, to correct its pressure), 6 runs (100 to 104 atoms): 5,385 to 6,778 s each on 4 vCPUs (AMD EPYC).", "r²SCAN+rVV10 relaxation in VASP, 6 runs (100 to 104 atoms): 1,382 to 7,716 s each on 16 vCPUs (AMD EPYC, Intel Xeon).", "r²SCAN response to a field in VASP, 4 runs (100 to 103 atoms): 2,405 to 3,937 s each on 16 vCPUs (AMD EPYC).", "r²SCAN+rVV10 force constants in VASP, 4 runs (100 to 103 atoms): 575 to 1,331 s each on 16 vCPUs (AMD EPYC, Intel Xeon).", "r²SCAN+rVV10 elastic constants in VASP, 6 runs (100 to 104 atoms): 1,142 to 3,613 s each on 16 vCPUs (AMD EPYC).", "HSE06 levels in VASP, 4 runs (100 to 103 atoms): 374 to 619 s each on 16 vCPUs (AMD EPYC).", "r²SCAN optical spectrum in VASP, 4 runs (100 to 103 atoms): 543 to 1,059 s each on 16 vCPUs (AMD EPYC, Intel Xeon)."]}